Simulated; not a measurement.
{"formula": "C12H16Cl4CuN2", "space_group": "C2/c", "property": "magnetic ground state among collinear orders", "method": {"name": "r²SCAN+rVV10", "program": "dft", "known_error": "On insulators without a U in our tests, it told rightly whether a magnet has a net moment or is an antiferromagnet in 124 of 135, missed measured ordered moments by 0.4 μB on average, and gave an order to 9 of 22 that really have none. Its competing phases and elements may have used any of our builds. Put on one zero, their energies agreed within 0.13 meV per atom in nine of ten, but about one magnetic run in fifty ended in another state."}, "notes": ["The moments are spins alone, and a site's is that within a sphere whose radius is about 0.4 of its atom's shortest bond.", "A label such as Cl1 counts that element's sites, in the structure's order.", "r²SCAN binds monovalent Cu in halides too weakly against divalent Cu and the metal, by 0.3 to 0.5 eV for each Cu atom in our tests against measurement. So it makes the real CuCl, CuBr and CuI unstable, and halides with less Cu too stable.", "Without a U, the gap in r²SCAN+rVV10 of a compound with moments on an open d shell can be several times too narrow."], "caution": "Some of these results are doubtful; see the notes after them.", "values": {"magnetic_order": "antiferromagnetic", "kind_of_order_is_decided_in_this_method": false, "net_moment_μB_per_formula_unit": 0.0, "site_moments_μB": {"Cu": [0.58, -0.58], "Cl1": [0.07, -0.07], "Cl2": [0.08, -0.08]}, "list_of_orders": [{"order": "the ground state's order (spins opposed in all of the Cu–Cu pairs at 7.38 Å and all at 7.45 Å)", "energy_meV_per_magnetic_atom": -0.1}, {"order": "spins opposed in half of the Cu–Cu pairs at 7.38 Å and all at 7.45 Å", "energy_meV_per_magnetic_atom": -0.1}, {"order": "spins opposed in none of the Cu–Cu pairs at 7.38 Å and all at 7.45 Å", "energy_meV_per_magnetic_atom": -0.1}, {"order": "spins opposed in all of the Cu–Cu pairs at 7.38 Å and half at 7.45 Å", "energy_meV_per_magnetic_atom": -0.1}, {"order": "parallel spins", "energy_meV_per_magnetic_atom": 0}]}, "structure": {"cell": {"a": 17.907, "b": 8.324, "c": 12.635, "beta": 124.93}, "sites": [["N", "8f", 0.1821, 0.0189, 0.0451], ["H", "8f", 0.0296, 0.2362, 0.9803], ["H", "8f", 0.0306, 0.1344, 0.8581], ["H", "8f", 0.064, 0.3413, 0.8938], ["H", "8f", 0.1004, 0.491, 0.7049], ["H", "8f", 0.1318, 0.1938, 0.7201], ["H", "8f", 0.1332, 0.0629, 0.4839], ["H", "8f", 0.2154, 0.4091, 0.1087], ["H", "8f", 0.2278, 0.3292, 0.3684], ["Cu", "4e", 0, 0.2289, 0.25], ["C", "8f", 0.0658, 0.2244, 0.9341], ["C", "8f", 0.161, 0.1761, 0.0332], ["C", "8f", 0.1665, 0.4413, 0.7782], ["C", "8f", 0.1845, 0.2773, 0.7869], ["C", "8f", 0.2299, 0.2815, 0.118], ["C", "8f", 0.2354, 0.4579, 0.366], ["Cl", "8f", 0.0849, 0.325, 0.452], ["Cl", "8f", 0.1109, 0.1112, 0.2457]], "relaxed_in": "r²SCAN+rVV10", "starting_structure": "a measured one from the Crystallography Open Database"}, "ground_state": {"method": "r²SCAN+rVV10", "program": "dft", "energy_above_hull_meV_per_atom": 139}, "notes_on_the_results": {"notes": ["By their coarse meshes of k-points, the list's energies can be several meV off.", "The magnetic order is undecided, since the lowest states are too close to rank with confidence. One of them has a net moment of 1.0 μB per formula unit, and the values are for another. Spins are opposed in all of the Cu–Cu pairs at 7.38 Å and in all at 7.45 Å. The spins form alternating (001) layers, 5.2 Å apart. With its spins parallel, the net moment is 1.00 μB per formula unit, which counts the spin outside the spheres too. The spins lie 7.4 Å or more apart and hardly couple, so they would be paramagnetic at all but the lowest temperatures.", "This is the lowest state found from ten collinear starts. The list's distances and energies, per Cu, are from rougher runs with fewer k-points, on the structure relaxed from parallel spins. With the full k-points, and relaxed only where that promised a gain, this state lies 0.1 meV per Cu below parallel spins. Relaxing this order promised next to no gain, so its structure is the one to which the parallel start relaxed. The gap depends on the order: in r²SCAN+rVV10 and on the same k-points, another state, with a net moment of 1.0 μB per formula unit, has a gap that is 0.05 eV narrower. The list leaves out further states, from −0.1 up."]}}